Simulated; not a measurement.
{"series": "Rh(Me-amd)(CO)2* + H* → Rh(CO)2* + HMe-amd* (HMe-amd is N,N'-dimethylacetamidine, C4H10N2) (Me-amd is N,N'-dimethylacetamidinate, C4H9N2) on Rh(111)", "what_changes": "the layer that covers the face", "about": "These values are gathered from the members' own records, and the series may have further members that aren't given here. A pair of members is compared in the methods that have both. The methods disagree on it if two put it in opposite orders, each by more than any stated margin, and it's otherwise too close to tell if one is within that margin. Signs are counted likewise. A percentage is null where the mean size is within the margin. Agreement between methods doesn't show that they're right.", "quantities": [{"quantity": "the top above the reactants, in eV", "methods_and_checks": ["Plane-wave PAW DFT. rev-vdW-DF2 made the structures and vibrations, from starts that learned potentials proposed, and r²SCAN+rVV10, optB88-vdW and RPBE are single points on those structures. optB88-vdW is close kin to rev-vdW-DF2, so their agreement shows little. RPBE has no dispersion, so it binds large fragments too weakly, to the slab and to each other. A star marks what is adsorbed. Energies are electronic, with no zero-point energy unless they say so. PET-MAD ran with D3 dispersion. A covered cell keeps its whole layer, and no barrier to getting through that is counted. Against 15 barriers of small molecules on Ru, Rh, Ir and NiAl, derived from measurements (three are those of functionals that match molecular beams, one of them RPBE), the mean absolute error was 0.41 eV (46% of the mean size) in rev-vdW-DF2, 0.50 (55%) in r²SCAN+rVV10, 0.35 (39%) in optB88-vdW and 0.16 (18%) in RPBE. On average rev-vdW-DF2 put the 7 from the gas 0.56 eV (77%) too low, the 5 splittings on the surface 0.29 eV (31%) too low and the 3 recombinations 0.28 eV (22%) too high. In rev-vdW-DF2, 29 differences between them of over 0.2 eV (0.87 on average) were 58% off, and 86% had the right sign. So rev-vdW-DF2 missed our pass mark (0.2 eV and 25%, with differences under 50% off and 85% right in sign). RPBE met it. Trends between faces are barely tested. No measured case had a halogen, a precursor or a large ligand, or was on Mo or a silicide. That check is of clean faces. Among spectators only two values were checked, water's binding among O on Ru and CO's barrier to burning among O on Rh (with 0.44 of a layer, against the measured 0.5), and the mean absolute error was 0.18 eV (20% of the mean size) in rev-vdW-DF2, 0.33 (37%) in r²SCAN+rVV10, 0.18 (21%) in optB88-vdW and 0.27 (30%) in RPBE. These are too few for a pass."], "members": [{"member": "none", "rev-vdW-DF2": 0.87, "r²SCAN+rVV10": 0.99, "optB88-vdW": 0.83, "RPBE": 0.7}, {"member": "H*, 16 in the cell, or 10.2 a nm²", "note": "Its own record lists doubts.", "rev-vdW-DF2": 1.05, "r²SCAN+rVV10": 1.26, "optB88-vdW": 0.94, "RPBE": 0.76}], "agreement": {"margin": 0.05, "all methods but RPBE": {"on_each_member's_sign": {"agree": 2, "disagree": 0}, "on_each_pair's_order": {"agree": 1, "disagree": 0}}, "all methods": {"on_each_member's_sign": {"agree": 2, "disagree": 0}, "on_each_pair's_order": {"agree": 1, "disagree": 0}}, "r²SCAN+rVV10 against rev-vdW-DF2": {"on_each_member's_sign": {"agree": 2, "disagree": 0}, "on_each_pair's_order": {"agree": 1, "disagree": 0}, "mean_difference": 0.165, "mean_absolute_difference_as_percent_of_the_mean_size": 17.2, "mean_absolute_difference_in_changes_between_members_as_percent_of_their_mean_size": 50.0}, "optB88-vdW against rev-vdW-DF2": {"on_each_member's_sign": {"agree": 2, "disagree": 0}, "on_each_pair's_order": {"agree": 1, "disagree": 0}, "mean_difference": -0.075, "mean_absolute_difference_as_percent_of_the_mean_size": 7.8, "mean_absolute_difference_in_changes_between_members_as_percent_of_their_mean_size": 38.9}, "RPBE against rev-vdW-DF2": {"on_each_member's_sign": {"agree": 2, "disagree": 0}, "on_each_pair's_order": {"agree": 1, "disagree": 0}, "mean_difference": -0.23, "mean_absolute_difference_as_percent_of_the_mean_size": 24.0, "mean_absolute_difference_in_changes_between_members_as_percent_of_their_mean_size": 66.7}}}]}